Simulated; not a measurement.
{"formula": "UPt3", "space_group": "P6_3/mmc", "property": "optical response and colour of a metal", "method": {"name": "r²SCAN", "program": "dft", "known_error": "In our tests on 21 metals, its reflectance near 633 nm missed the measured one by 4 percentage points in the median, but by 19 to 28 in copper, TiN and AuAl₂, and in an earlier test by 38 in VN."}, "notes": ["The spectrum is that of independent particles, without local fields or spin–orbit coupling. The free electrons' damping isn't calculated, but taken as 0.1 eV. The transitions between bands are smeared by 0.1 eV, and their lifetimes, which would smooth peaks and dips, are left out.", "A reflectance is a flat surface's at normal incidence, and the colour is that of its mirror reflection in daylight. They and ε are means over polarisations. The film is free-standing and has that mean ε, and the sunlight is AM1.5G. The sphere is far smaller than the wavelength, and a value for a range is a mean over photon energy. The dip is the lowest clear local minimum from 390 to 750 nm, and its place is only rough.", "These are the figures of the magnetic order that is given, and can change much with that order. The plasma energy and colour can be far off if the moments are false. Correlation, which makes the electrons of a narrow f band heavier, is left out, so the real plasma energies are probably lower. r²SCAN misplaces the f levels of uranium, so the transitions from or to them are unreliable.", "The lowest plasmon is taken as the first energy at which ε₁ rises through zero with an ε₂ under 2, or under 5 if that zero is sharp. The strongest peak of energy loss can lie far higher. Over 8 eV ε₁ often grazes zero, so the plasmon can be many eV wide, and another zero could have counted. Its energy hasn't been tested against measurement.", "The remaining notes are on the crystal's structure and ground state.", "A partly filled 5f shell has several states in r²SCAN, and a calculation can end in one that is up to 0.1 eV per atom above the lowest, with another gap and another ranking of the magnetic orders. In our tests, r²SCAN's volumes for metals with moments on uranium ran from 4% too small to 7% too large.", "DFT can miss strong correlation in the 5f bands of uranium, so the real states at the Fermi level may be quite different.", "r²SCAN can give a metal moments that are too large, or that the real one lacks, and can choose the wrong order."], "caution": "The crystal's structure or ground state is in some doubt; see the notes after the results.", "structure": {"cell": {"a": 5.773, "c": 4.941}, "sites": [["U", "2c", "1/3", "2/3", 0.25], ["Pt", "6h", 0.8369, 0.6738, 0.25]], "relaxed_in": "r²SCAN", "starting_structure": "a measured one from the Crystallography Open Database"}, "values": {"unscreened_plasma_energy_of_free_electrons_eV": 2.92, "least_unscreened_plasma_energy_over_polarisations_eV": 2.44, "polarisation_of_plasmon_and_onset": "along c", "lowest_plasmon_eV": 13.31, "interband_onset_eV": null, "reflectance_percent": {"450 nm": 48, "550 nm": 50, "633 nm": 49, "650 nm": 49}, "permittivity_at_633_nm": {"ε1": 12, "ε2": 19}, "dip_in_reflectance": {"wavelength_nm": 440, "reflectance_percent": 47}, "interband_ε2": {"0.5 eV": 55, "0.75 eV": 28, "1 eV": 21, "1.25 eV": 23, "1.5 eV": 23, "2 eV": 19, "3 eV": 19, "5 eV": 16}, "colour_CIELAB": {"L*": 76, "a*": -2, "b*": 1, "C*": 2}, "sunlight_absorbed_by_an_opaque_piece_percent": 48, "daylight_through_a_10_nm_film_percent": 20, "width_of_hyperbolic_range_eV": 0.0, "absorption_of_a_small_sphere_in_water_um2_per_um3": {"400 to 700 nm": 9.5, "700 to 1350 nm": 4.5}, "mean_interband_ε2_from_800_to_2500_nm": 27}, "measured": ["The measured plasma energy is about 2.6 eV, without the carriers' low-frequency mass enhancement, at 1.2 K, from the optical conductivity's sum rule, on a polycrystal (Sulewski et al., Physical Review B, 1988)."], "ground_state": {"method": "r²SCAN", "program": "dft", "energy_above_hull_meV_per_atom": 0, "magnetic_order": "ferromagnetic"}, "notes_on_the_results": {"notes": ["The free electrons' plasma energy is 2.92 eV (2.4 across c and 3.7 along c). The plasmon is given for light polarised along c, where the crystal conducts best. That polarisation's ε₁ first rises through zero at 1.07 eV, but with an ε₂ of 25 that is too damped to count as a plasmon. The lowest zero that is sharp, or has little loss, is the plasmon at 13.31 eV.", "For light polarised along c, the ε₂ of the transitions between bands is already over 1 at 0.3 eV, the lowest energy that is looked at, so no onset is given. A clear window, in which it stays under 1 just above the plasmon, is looked for only where the plasmon lies under 5 eV.", "The absorption of a small sphere of it in water has no strong, clear peak between 0.5 and 5 eV, but rises to 34 μm² per μm³ by 5 eV. The sphere's plasmon needs ε₁ near −3.5 and a small ε₂.", "From 3.91 eV to 4.94 eV, ε₁ is negative for one polarisation and positive for another, and that is the widest of several such stretches. But to count as hyperbolic it has to be larger in size than ε₂ in both, and no such range is 0.05 eV wide. Within that stretch it comes nearest at 4.12 eV, where ε is −3.0 + 19i across c and 5.1 + 14i along c.", "The remaining notes are on the crystal's structure and ground state.", "The ground state's moments on uranium are the spins alone, without the orbital moments that spin–orbit coupling brings. The real moments on uranium, and their order, may be quite different, and in many such metals they vanish.", "Spin–orbit coupling takes the ground state's density of states at the Fermi level from 1.11 to 0.88 per eV per atom. So large a change may come from a sharp peak, and is then unreliable."]}, "run_times": {"this_property": ["r²SCAN single point with independent-particle optics (8 atoms, 10×10×10 k-mesh, 97 empty bands, spin-polarised): 67 min on 16 vCPUs (AMD EPYC)."]}}